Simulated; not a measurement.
{"formula": "Y4InTe2Se", "space_group": "P2/m", "property": "electric field gradients and quadrupole couplings", "method": {"name": "r²SCAN+rVV10", "program": "dft", "known_error": "In our tests on 74 crystals, 83 quadrupole couplings of various elements lay typically 10% from the measured ones, and within 25% four times in five, though small ones can be far off."}, "notes": ["The gradients are for atoms at rest. Vzz is the tensor's principal value of largest size. A coupling is the size of eQVzz/h, for the isotope's tabulated quadrupole moment Q (Stone, IAEA, INDC(NDS)-0833, 2021). A site's number counts its element's sites in the structure's order.", "Spin–orbit coupling is left out, which can move the gradients at and beside In and Te. In our tests it moved some heavy elements' by next to nothing, and Bi's in Bi₂Se₃ by over half."], "caution": "Some of these results are doubtful; see the notes after them.", "values": {"sites": {"Y1": {"Vzz_1e21_V_per_m2": -4.43, "asymmetry": 0.09}, "Y2": {"Vzz_1e21_V_per_m2": 4.59, "asymmetry": 0.03}, "In": {"Vzz_1e21_V_per_m2": 5.2, "asymmetry": 0.23, "Vzz_axis": "along b", "isotope": "115In", "quadrupole_coupling_size_MHz": 97.1, "highest_NQR_line_MHz": 16.1}, "Te1": {"Vzz_1e21_V_per_m2": 4.71, "asymmetry": 0.62}, "Te2": {"Vzz_1e21_V_per_m2": -5.26, "asymmetry": 0.92}, "Se": {"Vzz_1e21_V_per_m2": -2.81, "asymmetry": 0.22}}}, "structure": {"cell": {"a": 7.429, "b": 4.242, "c": 7.513, "beta": 108.98}, "sites": [["Y", "2m", 0.2574, 0, 0.7719], ["Y", "2n", 0.2464, 0.5, 0.2355], ["In", "1a", 0, 0, 0], ["Te", "1f", 0, 0.5, 0.5], ["Te", "1g", 0.5, 0, 0.5], ["Se", "1e", 0.5, 0.5, 0]], "relaxed_in": "r²SCAN+rVV10", "starting_structure": "a calculated one from the Alexandria database"}, "ground_state": {"method": "r²SCAN+rVV10", "program": "dft", "energy_above_hull_meV_per_atom": 46, "magnetic_order": "none"}, "notes_on_the_results": {"notes": ["At In, a coarser mesh of k-points changes the gradient by 6%.", "By Löwdin's projections, In's p orbital along the axis of Vzz holds 0.86 electrons, and the two across it 0.96 each on average. These counts move charge from anions to cations, so they compare only between sites with like neighbours, and to about 0.03 electron. In our tests an imbalance of under 0.2 electron followed the gradient poorly.", "At Y1, Y2, Te1, Te2 and Se, a coarser mesh of k-points may change the gradient by up to a quarter, or by 0.04 × 10²¹ V/m² where it is small.", "Where the asymmetry is near 1, Vzz's sign and axis say little."]}, "run_times": {"this_property": ["r²SCAN+rVV10 single point with electric field gradients, 2 runs (8 atoms): 24 s (864 k-points) and 36 s (1,760 k-points) on 16 vCPUs (AMD EPYC).", "r²SCAN+rVV10 single point (8 atoms, 384 k-points): 17 s on 16 vCPUs (AMD EPYC).", "Together these used 21 vCPU-minutes."]}}